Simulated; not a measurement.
{"formula": "AgTaF6", "space_group": "C2/m", "property": "Bader charges", "method": {"name": "r²SCAN, with Bader's analysis of the density", "program": "our DFT code", "known_error": "In our tests on over 100 crystals, our DFT code's and VASP's mean charges of an element differed by 0.01 e in the median, and by about 0.3 e at most, in perchlorates, where our DFT code's match a calculation with all the electrons."}, "notes": ["A Bader charge is not an oxidation state: in a salt it's usually smaller, and in an alloy it also counts how the atoms share the space.", "Our own script averages the atoms' charges, and gives any maximum of the density on a bond between two like atoms of a non-metal or metalloid to those atoms.", "The values leave out spin–orbit coupling.", "The remaining notes are on the crystal's structure and ground state.", "r²SCAN puts Cu's and Ag's filled d levels too high, so such a compound's gap is typically 1 to 2 eV too narrow, and can close.", "With spin–orbit coupling a gap in r²SCAN is usually too narrow, so it needn't be nearer the real one than the gap without."], "values": {"mean_charges_e": {"Ag": 0.87, "Ta": 3.29, "F": -0.69}, "mean_basin_volumes_Å3": {"Ag": 20.8, "Ta": 8.7, "F": 16.1}}, "structure": {"cell": {"a": 8.174, "b": 6.468, "c": 5.407, "beta": 114.67}, "sites": [["Ag", "2a", 0, 0, 0], ["Ta", "2d", 0, 0.5, 0.5], ["F", "4i", 0.2584, 0, 0.4676], ["F", "8j", 0.0656, 0.2925, 0.7753]], "relaxed_in": "r²SCAN", "starting_structure": "a calculated one from the Alexandria database"}, "ground_state": {"method": "r²SCAN", "program": "our DFT code", "energy_above_hull_meV_per_atom": 10, "magnetic_order": "none"}, "notes_on_the_results": {"notes": ["The basins leave out 3% of the cell, where the density is under 0.001 electrons per bohr³.", "The remaining notes are on the crystal's structure and ground state.", "The crystal lies 10 meV per atom above another structure of this formula, a measured one (COD 1509333) in space group P4_2/mcm."]}, "run_times": {"this_property": ["Our DFT code, r²SCAN single point with Bader charges (8 atoms, 294 k-points): 18 s on 4 vCPUs (AMD EPYC)."]}}